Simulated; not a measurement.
{"formula": "C5H16N2O11S2U", "space_group": "P-1", "property": "orbital make-up of the electronic states", "method": {"name": "r²SCAN+rVV10, with Löwdin's projections of the states", "program": "our DFT code", "known_error": "In our tests on 61 crystals, our DFT code and VASP agreed within 0.05 eV on a centre and 1 point on a share nine times in ten, but another choice of orbitals often changes a share by 10 to 60% of itself, and typically moves a centre by 0.1 eV, or by 0.3 for an early metal's d and 0.7 for a metal's p."}, "notes": ["Our DFT code projects the states on free atoms' orbitals, made orthogonal by Löwdin's method, and our own script averages over energy, so counts and shares are approximate.", "A shell's centre is the mean energy of the middle 80% of its filled states, over all its element's atoms, and its marks are the means around their 10% and 90% points. Its count includes its share of the bonds, so a formally empty shell has one too.", "Energies are from the valence-band top, and states are counted down to −12 eV. A shell may have gaps between its marks, so its centre is a mean and needn't be a level. Weight in a distant band can pull a mark far out, and the centre too.", "In reality the 5f states of U are much changed by spin–orbit coupling and by correlation, which are left out, so their figures are only a rough guide.", "The shares of the highest filled and the lowest empty state are means over any states that are degenerate with them. Those within 0.3 eV can differ, since a flatter band nearby can outweigh that state.", "The rest of the states lies in shells that aren't named, such as most elements' outer s, or in no orbital, as between the atoms. Most metals' empty p shells aren't projected on, so their neighbours' counts and shares take in part of that weight.", "The d shell of U is wide enough to take in part of the neighbours' states, so its weight in the filled states can be too high.", "The remaining notes are on the crystal's structure and ground state.", "The gap in r²SCAN+rVV10 is typically 20 to 30% too narrow, by our tests.", "With spin–orbit coupling a gap in r²SCAN+rVV10 is usually too narrow, so it needn't be nearer the real one than the gap without."], "caution": "Some of these results are doubtful; see the notes after them.", "structure": {"cell": {"a": 7.887, "b": 8.026, "c": 10.936, "alpha": 72.7, "beta": 82.4, "gamma": 78.57}, "sites": [["N", "2i", 0.0595, 0.2639, 0.2487], ["N", "2i", 0.4155, 0.2767, 0.2771], ["H", "2i", 0.0025, 0.6564, 0.6945], ["H", "2i", 0.0136, 0.7457, 0.2045], ["H", "2i", 0.0054, 0.8803, 0.8654], ["H", "2i", 0.019, 0.3252, 0.6442], ["H", "2i", 0.0842, 0.4827, 0.0876], ["H", "2i", 0.0884, 0.0443, 0.4113], ["H", "2i", 0.1468, 0.8778, 0.7226], ["H", "2i", 0.1589, 0.687, 0.8567], ["H", "2i", 0.2239, 0.2808, 0.0803], ["H", "2i", 0.2309, 0.0233, 0.2746], ["H", "2i", 0.2449, 0.2692, 0.441], ["H", "2i", 0.2548, 0.5234, 0.245], ["H", "2i", 0.3871, 0.0674, 0.4446], ["H", "2i", 0.3927, 0.4909, 0.1098], ["H", "2i", 0.486, 0.1961, 0.2233], ["H", "2i", 0.5068, 0.3175, 0.3165], ["U", "2i", 0.3789, 0.2516, 0.7505], ["C", "2i", 0.0727, 0.8006, 0.803], ["C", "2i", 0.1693, 0.3672, 0.1414], ["C", "2i", 0.1721, 0.1122, 0.3329], ["C", "2i", 0.3051, 0.1784, 0.3847], ["C", "2i", 0.3087, 0.4289, 0.1907], ["O", "2i", 0.0608, 0.3217, 0.726], ["O", "2i", 0.0749, 0.6865, 0.4925], ["O", "2i", 0.1381, 0.8258, 0.0765], ["O", "2i", 0.2466, 0.0815, 0.9363], ["O", "2i", 0.3176, 0.4504, 0.5515], ["O", "2i", 0.328, 0.7461, 0.5647], ["O", "2i", 0.3436, 0.6848, 0.3581], ["O", "2i", 0.3538, 0.4319, 0.8193], ["O", "2i", 0.3972, 0.9083, 0.1206], ["O", "2i", 0.3956, 0.0747, 0.6798], ["O", "2i", 0.4033, 0.7853, 0.9417], ["S", "2i", 0.2655, 0.6462, 0.4933], ["S", "2i", 0.2964, 0.8942, 0.0177]], "relaxed_in": "r²SCAN+rVV10", "starting_structure": "a measured one from the Crystallography Open Database"}, "values": {"filled_shells": {"N 2p": {"electrons_per_atom": 3.5, "centre_eV": -7.08, "lower_mark_eV": -11.0, "upper_mark_eV": -3.1}, "H 1s": {"electrons_per_atom": 0.6, "centre_eV": -5.61, "lower_mark_eV": -10.7, "upper_mark_eV": -2.9}, "U 6d": {"electrons_per_atom": 1.7, "centre_eV": -3.77, "lower_mark_eV": -7.4, "upper_mark_eV": -2.2}, "U 5f": {"electrons_per_atom": 2.6, "centre_eV": -1.84, "lower_mark_eV": -4.3, "upper_mark_eV": -0.6}, "C 2p": {"electrons_per_atom": 3.0, "centre_eV": -4.84, "lower_mark_eV": -8.5, "upper_mark_eV": -2.8}, "O 2p": {"electrons_per_atom": 4.8, "centre_eV": -2.69, "lower_mark_eV": -6.6, "upper_mark_eV": -0.3}, "S 3p": {"electrons_per_atom": 1.2, "centre_eV": -5.87, "lower_mark_eV": -6.9, "upper_mark_eV": -3.4}}, "shares_within_0.3_eV_of_the_valence_band_top_percent": {"O 2p": 95, "U 5f": 2, "C 2p": 1, "the rest": 2}, "shares_within_0.3_eV_of_the_conduction_band_bottom_percent": {"U 5f": 95, "O 2p": 4, "U 6d": 1, "the rest": 1}, "shares_of_the_highest_filled_state_percent": {"O 2p": 97, "U 5f": 1, "the rest": 1}, "shares_of_the_lowest_empty_state_percent": {"U 5f": 98, "O 2p": 2, "the rest": 1}}, "ground_state": {"method": "r²SCAN+rVV10", "program": "our DFT code", "energy_above_hull_meV_per_atom": 111, "magnetic_order": "none"}, "notes_on_the_results": {"notes": ["What a shell has below the lowest energy that is counted, as in the 2s bands of N, O and F, is left out, so its count can be short. That limit may run through a band here, so the marks and centres of N 2p and H 1s may depend on it.", "The remaining notes are on the crystal's structure and ground state.", "The ground state's band edges weren't searched for again with spin–orbit coupling, so its gap with that may be too wide."]}, "run_times": {"this_property": ["Our DFT code, r²SCAN+rVV10 single point with density of states (74 atoms, 48 k-points, 384-point k-mesh for the density of states): 5.4 min on 16 vCPUs (AMD EPYC)."]}}